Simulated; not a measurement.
{"formula": "Sc3Hf2NbN6", "space_group": "C2/m", "property": "plasma frequency and Fermi velocity", "method": {"name": "r²SCAN", "program": "The DFT code and BoltzTraP2 26.3.1", "known_error": "In our tests on 28 metals, its plasma frequencies missed the measured ones by 13% in the median and were mostly too high, most of all in the magnets Fe and FeSn, at 1.7 and 2.6 times the measured."}, "notes": ["BoltzTraP2 interpolated the bands from 3312 irreducible k-points. The sums over the Fermi surface are at 300 K, without spin–orbit coupling. The plasma frequency is Drude's, unscreened. All electrons are taken to have one mean free path λ, which isn't calculated. Correlations that make electrons heavier are left out."], "structure": {"cell": {"a": 5.484, "b": 9.498, "c": 5.514, "beta": 109.43}, "sites": [["Sc", "2a", 0, 0, 0], ["Sc", "4g", 0, 0.3341, 0], ["Hf", "4h", 0, 0.167, 0.5], ["Nb", "2d", 0, 0.5, 0.5], ["N", "4i", 0.2452, 0, 0.7489], ["N", "8j", 0.2493, 0.1686, 0.2535]], "relaxed_in": "r²SCAN", "starting_structure": "a calculated one from the Alexandria database"}, "values": {"plasma_frequency_eV": 5.07, "rms_fermi_velocity_1e5_m_per_s": 5.84, "resistivity_times_mean_free_path_1e-16_ohm_m2": 11.9, "lowest_plasma_frequency_eV": 4.41, "highest_plasma_frequency_eV": 5.49, "resistivity_times_mean_free_path_along_best_axis_1e-16_ohm_m2": 10.6, "resistivity_times_mean_free_path_along_worst_axis_1e-16_ohm_m2": 14.8}, "ground_state": {"method": "r²SCAN", "program": "dft", "energy_above_hull_meV_per_atom": 48, "magnetic_order": "none"}, "notes_on_the_results": {"notes": ["The plasma frequency is 5.49 eV at 5° from [101], 5.24 along b and 4.41 at 5° from [10−1], with a root mean square of 5.07. On their own k-mesh, these sums have 0.33 states per eV and atom at the Fermi level.", "The resistivity times λ is 10.6 × 10⁻¹⁶ Ω m² at 2° from [101], 11.0 along b and 14.8 at 2° from [10−1], with a harmonic mean of 11.9."]}, "run_times": {"this_property": ["r²SCAN single point with band energies, 8 runs (12 atoms, 7×7×7 k-mesh): from 12 s (bands at 165 k-points) to 31 s (bands at 1,656 k-points) on 16 vCPUs (AMD EPYC), summing to 2.8 min.", "BoltzTraP2, band interpolation and Boltzmann transport, 3 runs (12 atoms, 5 bands): from 6 s (165 irreducible k-points) to 10 s (1,233 irreducible k-points) on 4 vCPUs (AMD EPYC), summing to 23 s.", "BoltzTraP2, band interpolation and Boltzmann transport (12 atoms, 5 bands, 3,312 irreducible k-points): 30 s on 32 vCPUs (AMD EPYC).", "Together these used 62 vCPU-minutes."]}}